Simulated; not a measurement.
{"formula": "Y2OS2", "space_group": "P2_1/c", "property": "point defect", "of": {"defect": "N on S's site", "site": ["S", "4e", 0.4241, 0.2234, 0.4694]}, "method": {"name": "HSE06 supercell at one k-point, with the atoms held where r²SCAN left them after a search in PBEsol, and corrected for its size", "program": "VASP 6.6.1, with our DFT code for the band gap and the permittivities, and pydefect 0.10.1 for the correction"}, "notes": ["The remaining notes are on the crystal's structure and ground state.", "The gap in r²SCAN is typically 20 to 30% too narrow, by our tests."], "caution": "Some of these results are doubtful; see the notes after them.", "structure": {"cell": {"a": 8.282, "b": 6.89, "c": 6.866, "beta": 99.48}, "sites": [["Y", "4e", 0.0757, 0.1444, 0.3217], ["Y", "4e", 0.3612, 0.5541, 0.2497], ["O", "4e", 0.1166, 0.0872, 0.6494], ["S", "4e", 0.1801, 0.6335, 0.5758], ["S", "4e", 0.4241, 0.2234, 0.4694]], "relaxed_in": "r²SCAN", "starting_structure": "a measured one from the Crystallography Open Database"}, "values": {"host_band_gap_eV": 3.58, "stable_charges": [3, 2, 1, -1], "transition_levels": [{"charges": "+3/+2", "above_valence_band_eV": 0.31, "below_conduction_band_eV": 3.27}, {"charges": "+2/+1", "above_valence_band_eV": 0.48, "below_conduction_band_eV": 3.1}, {"charges": "+1/-1", "above_valence_band_eV": 1.59, "below_conduction_band_eV": 2.0}]}, "ground_state": {"method": "r²SCAN", "program": "our DFT code", "energy_above_hull_meV_per_atom": 11, "magnetic_order": "none"}, "notes_on_the_results": {"notes": ["Charges from +3 to −1 were calculated, in a supercell of 60 atoms whose images lie 9.7 Å apart. There, at one mean-value k-point, away from Γ, VASP relaxed 18 defect structures with PBEsol, and then, with r²SCAN, the best at each charge that the defect held. A relaxation stops, often at its first step in the second functional, once it is predicted to gain under 4 meV more in the first or 8 meV in the second, and that gain is counted. One that runs out of steps may have up to 50 meV left. The size correction (after Kumagai and Oba) uses a static permittivity of 15.8 to 17.3 by axis. Of two sites it is on the one that is lowest at a charge of −1, by 0.14 eV in PBEsol. Its other charges were started only there, and on another site its levels may differ.", "VASP then ran HSE06 on five of the defect's structures and on the perfect cell, with the atoms held. Those are the states that were stable in r²SCAN or might become so, and the hybrid hasn't tested any other charge. The valence-band top is the perfect cell's highest level, moved by r²SCAN's step from its k-point to the true top, and the gap of 3.6 eV is HSE06's by our DFT code.", "As the Fermi level rises through the gap, the defect's charge goes from +3 to +2, then +1, then −1. (+3/+2) lies 0.31 eV above the valence-band top and 3.27 eV below the conduction-band bottom. (+2/+1) lies 0.48 eV above the valence-band top and 3.10 eV below the conduction-band bottom. (+1/−1) lies 1.59 eV above the valence-band top and 2.00 eV below the conduction-band bottom. It takes more than one electron at once (negative U), and there the charge 0 lies 0.42 eV higher.", "Counting from the valence-band top, the study from r²SCAN's energies, in the same gap, has (+3/+2) at 0.11 eV; (+2/+1) at 0.54 eV; (+1/−1) at 1.49 eV.", "At a charge of −1, it has 4 Y at 2.35 to 2.42 Å, 1 O at 3.28 Å and 1 S at 3.40 Å, where S had 5 Y at 2.74 to 2.95 Å, 1 O at 3.15 Å and 1 S at 3.33 Å (of which 1 Y is now 3.41 Å away), and lies 0.3 Å off the site. At a charge of +1, it has 1 S at 1.77 Å and 3 Y at 2.33 to 2.37 Å, where S had 5 Y at 2.74 to 2.95 Å, 1 O at 3.15 Å and 1 S at 3.33 Å (of which 2 Y are now 4.32 to 4.60 Å away, 1 O is now 4.62 Å away and 1 S is now 3.69 Å away), and lies 1.6 Å off the site. At a charge of +2, with one unpaired electron and 79% of the atoms' spin on one N and one S, it has 1 S at 1.67 Å and 3 Y at 2.39 to 2.54 Å, where S had 5 Y at 2.74 to 2.95 Å, 1 O at 3.15 Å and 1 S at 3.33 Å (of which 2 Y are now 4.30 to 4.61 Å away, 1 O is now 4.63 Å away and 1 S is now 3.60 Å away), and lies 1.6 Å off the site. At a charge of +3, it has 2 S at 1.77 to 1.81 Å and 2 Y at 2.28 to 2.33 Å, where S had 5 Y at 2.74 to 2.95 Å, 1 O at 3.15 Å and 1 S at 3.33 Å (of which 3 Y are now 4.28 to 4.68 Å away, 1 O is now 4.10 Å away and 1 S is now 5.13 Å away), and lies 2.3 Å off the site.", "At a charge of +3 it has moved so far that it is really an interstitial beside a vacancy. Only the nearest neighbours are listed, so longer bonds may be left out.", "The charge +2 is stable by only 0.08 eV, which is within this method's error, so it may not be stable at all. HSE06 often makes so wide a gap too narrow, by a few tenths of an eV or, in the widest, by over 2 eV, so levels may lie further from one edge or both than is given, and one just inside the true gap may be missed."], "on_the_method": {"known_error": "Only two deep acceptors' levels were checked, which were 0.06 and 0.13 eV deeper than measured."}}, "run_times": {"this_property": ["Our DFT code, r²SCAN single point (20 atoms, 24 k-points): 11 s on 4 vCPUs (AMD EPYC).", "Our DFT code, HSE06 single point with band energies (20 atoms, 24 k-points, bands at 1 k-point): 1.8 min on 16 vCPUs (AMD EPYC).", "Our DFT code, r²SCAN single point with band energies (20 atoms, 54 k-points, bands at 4 k-points): 18 s on 4 vCPUs (AMD EPYC).", "Our DFT code, r²SCAN DFPT Γ-point phonons, permittivity and Born charges with their ground state (20 atoms, 24 k-points, further k-points of its own for the field's response): 55 s on 16 vCPUs (AMD EPYC).", "pydefect, finite-size charge corrections, 24 runs: 2 to 3 s each on 4 vCPUs, summing to 56 s.", "Its runs, timed or not, include those on the perfect crystal, and the semilocal search for the defect's structures."]}}